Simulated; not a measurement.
{"material": "Y₅Si₃ on ZnO(000-1)", "family": "contacts to zinc oxide and gallium oxide", "design": {"semiconductor": "ZnO", "face": "(000-1)", "contact": "Y5Si3"}, "name": "Y₅Si₃ on ZnO(000-1)", "semiconductor": "ZnO", "semiconductor_face": "(000-1)", "contact": "Y5Si3", "contact_structure": "Mn₅Si₃ type", "contact_space_group": "P6_3/mcm", "spin": "none, so any magnetic order is left out", "terminating_element": null, "segregated_element": null, "method": "Periodic cells of alternating semiconductor and contact, each with two interfaces and its own orientation of the contact, which takes the strain. The learned potential PET-MAD chose each cell's endings and arrangement. Our DFT code then relaxed all but the semiconductor's middle in r²SCAN (PAW, 480 eV). A barrier joins r²SCAN's Fermi level to the bulk's HSE06 band edges through the electrostatic potential in that middle, with spin–orbit coupling in the valence edge. It is the named face's, and the interface energy is the mean of that face's and the opposite one's. The interface energy is against the bulk semiconductor and the strained contact, whose strain energy is the learned potential's, at the chemical potentials given, which are in the middle of any range that is left free, and against the pure element for any added atoms. That with no reservoir has each cell at the potentials that favour it least, of those that the two crystals allow. A relaxation has settled once its forces are under 0.12 eV/Å and the next step promises under 0.03 eV, or once they are under 0.35 eV/Å and two steps have gained under 0.03 eV.", "check_against_measurements": {"summary": "This method failed its comparison with measurements on such contacts. Against published electron barriers of 28 contacts on ZnO and β-Ga₂O₃, it was 0.57 eV off (root mean square), and 0.28 eV too low on average. The difference between two contacts was 0.75 eV off, which is worse than the 0.25 eV of predicting none, as it makes barriers vary with the metal far more than measured ones do. Compounds and interface energies are unchecked. That comparison came before the search was made to favour stoichiometric faces, and a rerun of most of its cases was still worse than predicting none. The calculated gaps of ZnO and β-Ga₂O₃ are only 2.50 and 4.19 eV, against a measured 3.35 (as quoted in Allen's thesis, University of Canterbury, 2008) and 4.88 (as quoted by Mock et al., Physical Review B 96, 245205, 2017), so hole barriers are probably too low. So these values are this method's, and aren't known to be a real contact's.", "properties": {}}, "notes": ["on this polar face the barrier is rough, as the potential's slope in the semiconductor's middle is followed in a straight line to the face", "every interface is clean and at 0 K; the search lets the outer 3 to 4 Å of each crystal mix, which for a reactive metal can take up most or all of the contact, as that may be only 11 Å thick", "the search is short and can miss the lowest arrangement, and the barriers have no image lowering or band bending", "the k-mesh is shifted to leave out the zone's centre, so states at a band's very edge aren't sampled; a negative barrier means that the Fermi level lies in the band, and its size is rough", "VASP supplied the band edges' small steps from the k-mesh to the true extrema, and the spin–orbit shift", "in choosing the cells, any more or less O than a stoichiometric face has was priced at whichever end of the semiconductor's range of chemical potentials favours it least", "the search could add or remove outer atoms, so the element that meets the contact needn't be the one that usually ends this face"], "caution": "Some of these results are doubtful; see the notes after them.", "electron_barrier_eV": -0.35, "hole_barrier_eV": 2.85, "hse06_band_gap_eV": 2.5, "interface_energy_J_per_m2": -4.69, "interface_energy_with_no_reservoir_J_per_m2": -3.04, "values_are": "means over the cells", "cells_without_a_result": 0, "barrier_standard_error_eV": 0.27, "barrier_standard_error_is": "from the 0.27 eV by which such a contact's cells usually scatter", "chemical_potentials_against_the_elements_eV": {"Zn": -1.64, "O": -1.64, "Y": -0.65, "Si": -1.08}, "cells": [{"contact_face": "(0001)", "contact_strains_percent": [1.3, 1.3], "area_angstrom2": 63.6, "formula": "O64Si18Y30Zn56", "electron_barrier_eV": -0.35, "hole_barrier_eV": 2.85, "interface_energy_J_per_m2": -4.69, "rough_electron_barrier_at_the_opposite_face_eV": -0.07, "depth_of_the_deepest_atom_whose_bonding_differs_from_the_bulks_angstrom": 5.5, "k_mesh": [4, 4, 1], "largest_force_eV_per_angstrom": 0.084, "relaxation_settled": true, "thickest_mixed_layer_angstrom": 6.6, "contact_atoms": 48, "contact_atoms_over_3.6_angstrom_from_the_semiconductors": 15, "structure_from_the_learned_potential": {"lattice_angstrom": [[6.478, 5.61, 0.0], [-8.097, 2.805, 0.0], [0.621, 2.392, 40.998]], "species": ["Si", "Si", "Y", "Si", "Si", "Y", "O", "Y", "Y", "O", "Si", "Y", "O", "O", "Si", "O", "Y", "O", "O", "Y", "O", "O", "O", "O", "Y", "O", "Y", "Y", "O", "Zn", "Zn", "O", "Zn", "Zn", "Zn", "Zn", "Zn", "Zn", "Zn", "Zn", "Zn", "Zn", "Zn", "Zn", "O", "O", "O", "O", "O", "O", "O", "Zn", "Zn", "Zn", "Zn", "Zn", "Zn", "Zn", "O", "O", "O", "O", "O", "O", "O", "Zn", "Zn", "Zn", "Zn", "Zn", "Zn", "Zn", "O", "O", "O", "O", "O", "O", "O", "Zn", "Zn", "Zn", "Zn", "Zn", "Zn", "Zn", "O", "O", "O", "O", "O", "O", "O", "Zn", "Zn", "Zn", "Zn", "Zn", "Zn", "Zn", "O", "O", "O", "O", "O", "O", "O", "Zn", "Zn", "Zn", "Zn", "Zn", "Zn", "Zn", "O", "O", "O", "O", "O", "O", "O", "Y", "Zn", "Zn", "Zn", "Zn", "O", "Y", "O", "O", "O", "O", "Y", "Y", "O", "O", "Y", "Zn", "Si", "O", "Si", "Y", "Si", "Y", "Zn", "Zn", "Si", "Y", "Y", "Si", "Y", "Si", "Y", "Y", "Si", "Si", "Y", "Si", "Y", "Y", "Si", "Y", "Y", "Si", "Y", "Si", "Y", "Y"], "cartesian_positions_angstrom": [[0.761, 4.26, -16.976], [6.4, 5.239, -16.244], [-1.016, 2.438, -15.817], [-3.792, 2.052, -15.826], [2.011, 3.317, -15.107], [0.386, 5.976, -14.626], [-1.143, 4.444, -14.154], [-3.027, 6.356, -14.336], [0.838, 0.737, -13.241], [-1.268, 7.019, -13.156], [-1.024, 3.154, -13.13], [3.258, 6.93, -12.835], [1.363, 5.814, -12.604], [-5.09, 3.038, -12.579], [-4.002, 4.304, -12.623], [4.155, 4.9, -12.616], [2.217, 3.911, -12.021], [-2.444, 3.437, -12.183], [0.189, 2.872, -12.011], [0.653, 6.995, -10.839], [0.646, 0.217, -11.015], [-4.088, 5.139, -11.157], [2.737, 7.341, -10.574], [-1.203, 5.546, -10.139], [-2.549, 7.016, -10.999], [1.69, 3.984, -9.949], [0.626, 2.069, -9.736], [-2.716, 3.554, -9.852], [-1.315, 2.204, -8.975], [-0.545, 5.781, -8.19], [2.141, 4.085, -8.031], [3.065, 5.797, -7.493], [-4.911, 4.412, -7.779], [4.719, 5.903, -8.56], [-6.807, 2.72, -7.752], [1.75, 7.142, -7.854], [-3.117, 6.28, -8.019], [-4.916, 2.846, -5.593], [-3.256, 5.575, -5.597], [-1.582, 2.81, -5.252], [-0.036, 5.623, -5.645], [0.013, -0.038, -5.622], [1.662, 2.818, -5.77], [3.214, 5.608, -5.503], [-6.514, 3.811, -4.895], [3.251, 3.746, -4.907], [-3.236, 3.709, -4.916], [-1.648, 6.516, -4.9], [-1.596, 0.918, -4.966], [0.048, 3.748, -4.962], [1.576, 6.565, -4.926], [-6.478, 3.74, -2.929], [3.239, 3.74, -2.929], [-3.239, 3.74, -2.929], [-1.619, 6.545, -2.929], [-1.619, 0.935, -2.929], [0.0, 3.74, -2.929], [1.619, 6.545, -2.929], [-4.858, 2.805, -2.296], [-3.239, 5.61, -2.296], [-1.619, 2.805, -2.296], [0.0, 5.61, -2.296], [0.0, 0.0, -2.296], [1.619, 2.805, -2.296], [3.239, 5.61, -2.296], [-4.858, 2.805, -0.316], [-3.239, 5.61, -0.316], [-1.619, 2.805, -0.316], [0.0, 5.61, -0.316], [0.0, 0.0, -0.316], [1.619, 2.805, -0.316], [3.239, 5.61, -0.316], [-6.478, 3.74, 0.316], [3.239, 3.74, 0.316], [-3.239, 3.74, 0.316], [-1.619, 6.545, 0.316], [-1.619, 0.935, 0.316], [0.0, 3.74, 0.316], [1.619, 6.545, 0.316], [-6.478, 3.74, 2.296], [3.239, 3.74, 2.296], [-3.239, 3.74, 2.296], [-1.619, 6.545, 2.296], [-1.619, 0.935, 2.296], [0.0, 3.74, 2.296], [1.619, 6.545, 2.296], [-4.858, 2.805, 2.929], [-3.239, 5.61, 2.929], [-1.619, 2.805, 2.929], [0.0, 5.61, 2.929], [0.0, 0.0, 2.929], [1.619, 2.805, 2.929], [3.239, 5.61, 2.929], [-4.83, 2.796, 4.881], [-3.294, 5.553, 4.883], [-1.611, 2.809, 4.922], [0.015, 5.584, 4.886], [-0.008, -0.005, 4.888], [1.594, 2.88, 4.881], [3.275, 5.596, 4.888], [-6.459, 3.783, 5.415], [3.234, 3.741, 5.614], [-3.238, 3.716, 5.628], [-1.649, 6.502, 5.41], [-1.617, 0.936, 5.575], [-0.01, 3.75, 5.658], [1.644, 6.531, 5.522], [-6.479, 3.91, 7.312], [-1.688, 6.426, 7.326], [1.702, 6.512, 7.452], [-1.53, 0.847, 7.544], [3.245, 3.734, 7.569], [-0.035, 3.854, 7.655], [-3.28, 3.649, 7.611], [-7.958, 2.701, 7.873], [-4.98, 2.823, 8.174], [3.269, 5.614, 8.288], [-1.626, 2.733, 8.263], [-0.011, 5.768, 8.154], [-3.244, 5.554, 8.218], [1.605, 2.838, 8.302], [-6.54, 2.055, 9.551], [-1.424, 2.302, 10.118], [2.961, 5.332, 10.216], [-2.916, 5.843, 10.117], [-0.626, 5.54, 11.405], [1.381, 6.402, 10.721], [1.578, 2.508, 10.533], [0.117, 0.897, 10.398], [-5.663, 3.516, 11.696], [-2.124, 1.684, 11.866], [-0.292, 3.644, 11.029], [-4.245, 1.939, 12.355], [5.728, 5.42, 12.108], [1.655, 3.4, 12.683], [2.367, 5.706, 13.521], [-0.768, 3.068, 13.196], [-3.112, 5.014, 12.48], [3.014, 4.396, 12.742], [0.084, 1.061, 13.667], [-1.059, 6.054, 13.831], [-5.881, 4.399, 13.735], [-3.191, 3.874, 14.766], [1.512, 5.456, 15.52], [-3.556, 6.411, 14.579], [-1.511, 5.151, 16.233], [0.441, 2.858, 16.302], [3.244, 2.404, 17.078], [-2.28, 2.214, 17.031], [-4.924, 2.635, 15.848], [-1.312, 8.323, 15.712], [4.201, 5.029, 16.589], [-5.368, 2.202, 18.754], [-2.464, 7.122, 19.077], [0.578, 1.519, 18.418], [2.784, 5.276, 18.578], [-0.081, 4.426, 18.74], [-3.072, 4.124, 19.334], [2.593, 2.62, 20.496], [-1.596, 1.772, 20.466], [4.62, 4.829, 21.928], [1.771, 5.704, 21.445], [-7.027, 2.824, 22.662], [0.304, 3.008, 22.483], [-2.098, 5.034, 22.121], [-4.104, 3.011, 21.392], [3.003, 3.509, 24.056], [-2.376, 1.87, 23.802]]}, "structure_relaxed_in_r2scan": {"lattice_angstrom": [[6.478, 5.61, 0.0], [-8.097, 2.805, 0.0], [0.581, 2.376, 40.95]], "species": ["Si", "Si", "Y", "Si", "Si", "Y", "O", "Y", "Y", "O", "Si", "Y", "O", "O", "Si", "O", "Y", "O", "O", "Y", "O", "O", "O", "O", "Y", "O", "Y", "Y", "O", "Zn", "Zn", "O", "Zn", "Zn", "Zn", "Zn", "Zn", "Zn", "Zn", "Zn", "Zn", "Zn", "Zn", "Zn", "O", "O", "O", "O", "O", "O", "O", "Zn", "Zn", "Zn", "Zn", "Zn", "Zn", "Zn", "O", "O", "O", "O", "O", "O", "O", "Zn", "Zn", "Zn", "Zn", "Zn", "Zn", "Zn", "O", "O", "O", "O", "O", "O", "O", "Zn", "Zn", "Zn", "Zn", "Zn", "Zn", "Zn", "O", "O", "O", "O", "O", "O", "O", "Zn", "Zn", "Zn", "Zn", "Zn", "Zn", "Zn", "O", "O", "O", "O", "O", "O", "O", "Zn", "Zn", "Zn", "Zn", "Zn", "Zn", "Zn", "O", "O", "O", "O", "O", "O", "O", "Y", "Zn", "Zn", "Zn", "Zn", "O", "Y", "O", "O", "O", "O", "Y", "Y", "O", "O", "Y", "Zn", "Si", "O", "Si", "Y", "Si", "Y", "Zn", "Zn", "Si", "Y", "Y", "Si", "Y", "Si", "Y", "Y", "Si", "Si", "Y", "Si", "Y", "Y", "Si", "Y", "Y", "Si", "Y", "Si", "Y", "Y"], "cartesian_positions_angstrom": [[0.744, 4.335, -16.966], [6.466, 5.244, -16.174], [-0.99, 2.43, -15.805], [-3.734, 2.035, -15.711], [2.008, 3.308, -15.12], [0.401, 5.956, -14.598], [-1.124, 4.419, -14.132], [-3.016, 6.385, -14.312], [0.871, 0.718, -13.238], [-1.25, 7.0, -13.11], [-1.008, 3.145, -13.105], [3.263, 6.918, -12.81], [1.385, 5.821, -12.573], [-5.081, 3.095, -12.588], [-3.948, 4.312, -12.624], [4.163, 4.901, -12.59], [2.228, 3.916, -11.96], [-2.426, 3.422, -12.169], [0.199, 2.871, -11.994], [0.657, 7.032, -10.824], [0.635, 0.231, -11.022], [-4.062, 5.149, -11.169], [2.743, 7.358, -10.584], [-1.216, 5.522, -10.073], [-2.518, 6.998, -11.007], [1.672, 3.975, -9.898], [0.587, 2.065, -9.703], [-2.751, 3.57, -9.812], [-1.364, 2.189, -8.959], [-0.44, 5.63, -8.198], [2.075, 4.084, -7.951], [3.05, 5.79, -7.501], [-4.954, 4.416, -7.734], [4.686, 5.888, -8.598], [-6.819, 2.631, -7.829], [1.749, 7.158, -7.883], [-3.235, 6.298, -7.995], [-4.924, 2.82, -5.639], [-3.265, 5.584, -5.579], [-1.594, 2.807, -5.255], [-0.049, 5.572, -5.705], [0.057, -0.026, -5.598], [1.668, 2.834, -5.721], [3.197, 5.625, -5.51], [-6.498, 3.821, -4.884], [3.256, 3.766, -4.883], [-3.244, 3.71, -4.912], [-1.64, 6.518, -4.912], [-1.59, 0.912, -4.963], [0.039, 3.725, -4.927], [1.55, 6.549, -4.917], [-6.478, 3.74, -2.929], [3.239, 3.74, -2.929], [-3.239, 3.74, -2.929], [-1.619, 6.545, -2.929], [-1.619, 0.935, -2.929], [0.0, 3.74, -2.929], [1.619, 6.545, -2.929], [-4.858, 2.805, -2.296], [-3.239, 5.61, -2.296], [-1.619, 2.805, -2.296], [0.0, 5.61, -2.296], [0.0, 0.0, -2.296], [1.619, 2.805, -2.296], [3.239, 5.61, -2.296], [-4.858, 2.805, -0.316], [-3.239, 5.61, -0.316], [-1.619, 2.805, -0.316], [0.0, 5.61, -0.316], [0.0, 0.0, -0.316], [1.619, 2.805, -0.316], [3.239, 5.61, -0.316], [-6.478, 3.74, 0.316], [3.239, 3.74, 0.316], [-3.239, 3.74, 0.316], [-1.619, 6.545, 0.316], [-1.619, 0.935, 0.316], [0.0, 3.74, 0.316], [1.619, 6.545, 0.316], [-6.478, 3.74, 2.296], [3.239, 3.74, 2.296], [-3.239, 3.74, 2.296], [-1.619, 6.545, 2.296], [-1.619, 0.935, 2.296], [0.0, 3.74, 2.296], [1.619, 6.545, 2.296], [-4.858, 2.805, 2.929], [-3.239, 5.61, 2.929], [-1.619, 2.805, 2.929], [0.0, 5.61, 2.929], [0.0, 0.0, 2.929], [1.619, 2.805, 2.929], [3.239, 5.61, 2.929], [-4.819, 2.791, 4.893], [-3.278, 5.545, 4.893], [-1.602, 2.801, 4.929], [0.02, 5.58, 4.899], [0.002, -0.02, 4.896], [1.594, 2.871, 4.885], [3.285, 5.595, 4.9], [-6.454, 3.775, 5.404], [3.239, 3.727, 5.584], [-3.224, 3.706, 5.625], [-1.64, 6.494, 5.428], [-1.598, 0.93, 5.567], [-0.006, 3.742, 5.663], [1.647, 6.525, 5.512], [-6.471, 3.883, 7.31], [-1.662, 6.421, 7.361], [1.722, 6.508, 7.46], [-1.487, 0.835, 7.551], [3.251, 3.71, 7.548], [-0.03, 3.849, 7.671], [-3.26, 3.64, 7.627], [-7.924, 2.686, 7.899], [-4.968, 2.82, 8.13], [3.309, 5.592, 8.189], [-1.611, 2.718, 8.291], [0.018, 5.753, 8.162], [-3.235, 5.544, 8.198], [1.608, 2.82, 8.29], [-6.45, 2.041, 9.607], [-1.428, 2.29, 10.151], [3.115, 5.265, 10.143], [-3.123, 5.902, 10.129], [-0.938, 5.507, 11.344], [1.68, 6.505, 10.536], [1.522, 2.516, 10.512], [0.101, 0.888, 10.407], [-5.675, 3.469, 11.656], [-2.075, 1.722, 11.932], [-0.308, 3.674, 11.05], [-4.212, 1.905, 12.292], [5.698, 5.368, 12.104], [1.715, 3.391, 12.624], [2.196, 5.723, 13.554], [-0.75, 3.054, 13.228], [-3.126, 5.013, 12.56], [2.984, 4.474, 12.826], [0.12, 1.034, 13.653], [-1.123, 6.055, 13.861], [-5.842, 4.377, 13.671], [-3.204, 3.873, 14.821], [1.411, 5.528, 15.577], [-3.58, 6.435, 14.64], [-1.531, 5.145, 16.235], [0.372, 2.921, 16.273], [3.153, 2.441, 17.118], [-2.321, 2.239, 17.085], [-4.954, 2.698, 15.926], [-1.356, 8.376, 15.684], [4.154, 5.069, 16.589], [-5.445, 2.258, 18.838], [-2.497, 7.176, 19.049], [0.529, 1.533, 18.44], [2.753, 5.299, 18.568], [-0.096, 4.421, 18.732], [-3.115, 4.132, 19.377], [2.567, 2.636, 20.536], [-1.563, 1.809, 20.492], [4.643, 4.812, 21.95], [1.831, 5.672, 21.448], [-7.046, 2.854, 22.601], [0.323, 3.025, 22.518], [-2.012, 5.052, 22.022], [-4.111, 3.041, 21.43], [3.05, 3.457, 24.051], [-2.422, 1.913, 23.802]]}}], "notes_on_the_results": {"notes": ["in cell 1 one or more of the contact's atoms have at least four O neighbours, as in their oxide, which the mixed layer's thickness can miss; the barrier is that of this reacted interface", "in cell 1 the two interfaces together hold much more O than the semiconductor's formula gives, as the search could add and remove atoms; a real contact with less O to draw on could have another barrier", "at electron barriers under 0.37 eV the Fermi level is inside r²SCAN's own conduction band, whose electrons may hold the barrier up", "in its cell the two crystals have mixed, so the interface isn't abrupt: the barrier there is that of the mixed layer found, and not of the contact's own crystal and face, and the interface energy includes the heat of that reaction, as far as this thin cell and short search let it go", "the search could add or remove atoms at the chemical potentials given, as if from a reservoir, and the interface energy includes what that gained; had the two crystals been their only source, with pure elements left over, the same cells would give −3.04 J/m², or less if those elements reacted in turn"]}, "run_times": ["structure search with the learned potential PET-MAD (168 atoms): 1,069 s on 16 vCPUs (AMD EPYC).", "r²SCAN relaxation in our DFT code (168 atoms): 231 s on 16 vCPUs (Intel Xeon).", "r²SCAN single point in our DFT code (168 atoms): 785 s on 16 vCPUs (AMD EPYC)."]}